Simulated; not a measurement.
{"formula": "Co9S8", "space_group": "Fm-3m", "property": "electric field gradients and quadrupole couplings", "method": {"name": "r²SCAN", "program": "dft", "known_error": "In our tests on 74 crystals, none a known magnet or with a U, 83 quadrupole couplings lay typically 10% from the measured ones, but small ones can be far off, and in four salts with nearly degenerate d orbitals Fe's Mössbauer splittings were mostly 1.6 to 3 times too large."}, "notes": ["The gradients are for atoms at rest. Vzz is the tensor's principal value of largest size. A coupling is the size of eQVzz/h, for the isotope's tabulated quadrupole moment Q (Stone, IAEA, INDC(NDS)-0833, 2021). A site's number counts its element's sites in the structure's order.", "The remaining notes are on the crystal's structure and ground state.", "r²SCAN puts the magnetic metals Cr, Fe and Co too low in energy beside many of their compounds, so this crystal's energy above the hull may be too high."], "caution": "Some of these results are doubtful; see the notes after them.", "values": {"sites": {"Co1": {"Vzz_1e21_V_per_m2": 0.14, "asymmetry": 0.0, "Vzz_axis": "along ⟨100⟩ (towards a neighbouring S)", "isotope": "59Co", "quadrupole_coupling_size_MHz": 1.38, "highest_NQR_line_MHz": 0.295}, "Co2": {"Vzz_1e21_V_per_m2": -2.91, "asymmetry": 0.08, "Vzz_axis": "along ⟨111⟩ (towards a neighbouring S)", "isotope": "59Co", "quadrupole_coupling_size_MHz": 29.6, "highest_NQR_line_MHz": 6.33}, "S1": {"Vzz_1e21_V_per_m2": -0.46, "asymmetry": 0.0, "isotope": "33S", "quadrupole_coupling_size_MHz": 0.769, "highest_NQR_line_MHz": 0.385}, "S2": {"Vzz_1e21_V_per_m2": 0.09, "asymmetry": 0.75, "isotope": "33S", "quadrupole_coupling_size_MHz": 0.152, "highest_NQR_line_MHz": 0.083}}}, "structure": {"cell": {"a": 9.724}, "sites": [["Co", "4a", 0, 0, 0], ["Co", "32f", 0.3738, 0.3738, 0.3738], ["S", "8c", 0.25, 0.25, 0.25], ["S", "24e", 0.2387, 0, 0]], "relaxed_in": "r²SCAN", "starting_structure": "a measured one from the Crystallography Open Database"}, "ground_state": {"method": "r²SCAN", "program": "dft", "energy_above_hull_meV_per_atom": 50, "magnetic_order": "antiferromagnetic", "kind_of_order_is_decided_in_this_method": false}, "notes_on_the_results": {"notes": ["At Co1, a coarser mesh of k-points changes the gradient by 10%.", "By Löwdin's projections, Co1's d orbitals hold 7.88 electrons, and dxy + dx²−y² − (dxz + dyz)/2 − dz² is 0.00, with z along the axis of Vzz; Co2's d orbitals hold 7.97 electrons, and dxy + dx²−y² − (dxz + dyz)/2 − dz² is −0.07, with z along the axis of Vzz. These counts move charge from anions to cations, so they compare only between sites with like neighbours, and to about 0.03 electron. A positive imbalance makes Vzz more positive, but uneven p orbitals, which aren't counted, often outweigh it.", "The structure's symmetry would allow no gradient at Co1, but the magnetic order, or a distortion too slight to be shown, breaks that symmetry.", "At S1 and S2, a coarser mesh of k-points may change the gradient by up to a quarter, or by 0.04 × 10²¹ V/m² where it is small.", "The gradients are those of the magnetic state, whose order, uneven filling of the orbitals or slight distortion can give a site a gradient or an asymmetry that the structure's symmetry forbids. Where it makes a site's atoms differ, the largest is given. Vzz runs from −0.02 to +0.09 at S2. An NQR line leaves out the hyperfine field of that order, which would split it.", "The remaining notes are on the crystal's structure and ground state.", "Its volume ends 6% smaller than in the measured structure from which it began, which is beyond the usual error.", "An atom of Co has a shortest bond of 2.32 Å, against 2.48 in the starting structure. So it may have ended in a lower spin state than the real crystal's, and then the structure, moments and gap aren't the real one's.", "Learned potentials relaxed some other structures of this formula and put them higher, and DFT didn't calculate them, so one may still be lower.", "The magnetic order is undecided, since the lowest states are too close to rank with confidence. DFT often gives a metal weak moments that the real one lacks, so this one's may not be real."]}, "run_times": {"this_property": ["r²SCAN single point with electric field gradients, 2 runs (17 atoms, spin-polarised): 63 s (7×7×7 k-mesh) and 95 s (800 k-points) on 16 vCPUs (AMD EPYC).", "r²SCAN single point (17 atoms, 7×7×7 k-mesh, spin-polarised): 70 s on 16 vCPUs (AMD EPYC).", "Together these used 61 vCPU-minutes."]}}